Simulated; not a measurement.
{"formula": "Tl3V2Cl7", "space_group": "Cmmm", "property": "effective masses", "method": {"name": "r²SCAN+U+rVV10 without spin–orbit coupling or phonons, as the bare bands' conductivity masses, averaged over each edge's carriers at 300 K", "program": "The DFT code and BoltzTraP2 26.3.1"}, "notes": ["A carrier's mass is the harmonic mean over directions.", "The distance to the next band is the least at one k-point, among the states within 0.1 eV of the edge.", "Spin–orbit coupling on its heavy atoms can change the masses markedly.", "The moments are held in their order, which a real crystal may have lost at 300 K. Another order, even of nearly the same energy, can halve or double a heavy mass.", "These masses can depend strongly on the U, and with the same U two codes differed by a quarter in one of our tests. Real carriers in such a crystal may hop as small polarons, which are left out.", "The remaining notes are on the crystal's structure and ground state.", "In our tests on five chlorides and bromides, the gap in r²SCAN with a U was up to 1.5 eV too narrow.", "With spin–orbit coupling a gap in r²SCAN+U+rVV10 is usually too narrow, so it needn't be nearer the real one than the gap without.", "r²SCAN+U+rVV10 can choose the wrong magnetic order, or give one to a crystal that really has none."], "caution": "Some of these results are doubtful; see the notes after them.", "structure": {"cell": {"a": 4.951, "b": 24.746, "c": 4.87}, "sites": [["Tl", "2a", 0, 0, 0], ["Tl", "4i", 0, 0.1902, 0], ["V", "4j", 0, 0.3986, 0.5], ["Cl", "2c", 0.5, 0, 0.5], ["Cl", "4i", 0, 0.4005, 0], ["Cl", "4j", 0, 0.0989, 0.5], ["Cl", "4j", 0, 0.3001, 0.5]], "relaxed_in": "r²SCAN+U+rVV10 (U = 1 eV on V)", "starting_structure": "a calculated one from the Alexandria database"}, "values": {"electron_mass_mₑ": 0.67, "electron_masses_by_direction_mₑ": {"along a": 0.46, "along c": 0.59, "along b": 1.7}, "electron_density_of_states_mass_mₑ": 1.1, "effective_density_of_conduction_states_at_300_K_per_cm3": 3.1e+19, "distance_to_the_next_conduction_band_of_its_spin_eV": 0.08, "hole_mass_mₑ": 7.5, "hole_masses_by_direction_mₑ": {"along a": 6.8, "along c": 7.1, "along b": 8.9}, "hole_density_of_states_mass_mₑ": 9.3, "effective_density_of_valence_states_at_300_K_per_cm3": 7.1e+20, "distance_to_the_next_valence_band_of_its_spin_eV": 0.0}, "ground_state": {"method": "r²SCAN+U+rVV10", "program": "dft", "energy_above_hull_meV_per_atom": 32, "magnetic_order": "antiferromagnetic"}, "notes_on_the_results": {"notes": ["The magnetic cell is twice as large as the crystal's primitive cell. That folds the bands, so the next band can be the same one, brought from another wavevector.", "The remaining notes are on the crystal's structure and ground state.", "The crystal's strongest bonds, judged by their lengths, formed layers before its relaxation, and now form a three-dimensional network."], "on_the_method": {"known_error": "We have no test on magnets or on bands as narrow as its holes', whose masses depend strongly on the functional and the U, and whose real carriers often hop as small polarons."}}, "run_times": {"this_property": ["r²SCAN+U+rVV10 single point with band energies, 7 runs (24 atoms, 72 k-points, spin-polarised): from 26 s (bands at 1 k-point) to 2.8 min (bands at 236 k-points) on 16 vCPUs, summing to 10 min.", "BoltzTraP2, band interpolation and Boltzmann transport (24 atoms, 18 bands, 517 irreducible k-points): 22 s on 4 vCPUs (AMD EPYC).", "Together these used 2.7 vCPU-hours."]}}